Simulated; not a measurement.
{"series": "on α-cristobalite SiO₂(101) with 4.9 single silanols per nm²: MCl₅ binds at O–H and loses Cl as HCl", "what_changes": "the central atom M", "about": "These values are gathered from the members' own records, and the series may have further members that aren't given here. A pair of members is compared in the methods that have both. The methods disagree on it if two put it in opposite orders, each by more than any stated margin, and it's otherwise too close to tell if one is within that margin. Signs are counted likewise. A percentage is null where the mean size is within the margin. Agreement between methods doesn't show that they're right.", "quantities": [{"quantity": "the barrier from the lowest earlier minimum on the surface to the saddle, in eV", "methods_and_checks": [{"for": ["Mo", "W"], "about": "Plane-wave PAW DFT on slabs in the DFT code, with no zero-point terms. A learned potential proposed the structures, r²SCAN+rVV10 converged them, and any other method is a single point on those. This sort of step missed our check against measurements. Against 4 measured apparent activation energies, of silanes with silica's OH and of water with Al–CH₃, with zero-point terms added, r²SCAN+rVV10 was off by 0.27 eV on average (31% of their mean size), and too low in 2. On the same structures the error was 0.26 eV (30%) in HSE06-D3(BJ), 0.28 eV (33%) in rev-vdW-DF2, 0.48 eV (56%) in RPBE. Of 5 differences over 0.3 eV between those cases, r²SCAN+rVV10 had the right sign in 3, and was off by 0.45 eV (55%) on average. One reference was measured in supercritical CO₂, and one is our slope through two measured rates. No barrier of a metal precursor, or on a nitride, was checked. As a rough test of energies, one molecule's ligand exchanges in r²SCAN+rVV10 released this share of a whole cycle's measured heat, which includes the film's condensation: 72% for Al₂O₃. RPBE has no dispersion term, so can put a state that dispersion binds, as it does a large adsorbed molecule, far too high. The methods' agreement is therefore also counted without it. A value “on a cluster” is a hybrid's on the slab, corrected to the named method on a cluster that is cut from it, and so isn't independent of that hybrid's."}, {"for": ["Ta"], "about": "Plane-wave PAW DFT on slabs in the DFT code, with no zero-point terms. A learned potential proposed the structures, r²SCAN+rVV10 converged them, and any other method is a single point on those. This sort of step missed our check against measurements. Against 4 measured apparent activation energies, of silanes with silica's OH and of water with Al–CH₃, with zero-point terms added, r²SCAN+rVV10 was off by 0.27 eV on average (31% of their mean size), and too low in 2. On the same structures the error was 0.26 eV (30%) in HSE06-D3(BJ), 0.28 eV (33%) in rev-vdW-DF2, 0.48 eV (56%) in RPBE. Of 5 differences over 0.3 eV between those cases, r²SCAN+rVV10 had the right sign in 3, and was off by 0.45 eV (55%) on average. One reference was measured in supercritical CO₂, and one is our slope through two measured rates. No barrier of a metal precursor, or on a nitride, was checked. As a rough test of energies, one molecule's ligand exchanges in r²SCAN+rVV10 released this share of a whole cycle's measured heat, which includes the film's condensation: 72% for Al₂O₃. RPBE has no dispersion term, so can put a state that dispersion binds, as it does a large adsorbed molecule, far too high. The methods' agreement is therefore also counted without it."}], "members": [{"member": "Mo", "r²SCAN+rVV10": 0.51, "CCSD(T) on a cluster": 0.55, "HSE06-D3(BJ)": 0.52, "rev-vdW-DF2": 0.51, "RPBE": 0.65, "ωB97M-V on a cluster": 0.52}, {"member": "Ta", "r²SCAN+rVV10": 0.46, "HSE06-D3(BJ)": 0.46, "rev-vdW-DF2": 0.45, "RPBE": 0.58, "ωB97M-V": 0.46}, {"member": "W", "note": "The path rises with no saddle."}], "agreement": {"margin": 0.03, "all methods but CCSD(T) on a cluster and RPBE and ωB97M-V on a cluster": {"on_each_member's_sign": {"agree": 2, "disagree": 0}, "on_each_pair's_order": {"agree": 1, "disagree": 0}}, "all methods": {"on_each_member's_sign": {"agree": 2, "disagree": 0}, "on_each_pair's_order": {"agree": 1, "disagree": 0}}, "HSE06-D3(BJ) against r²SCAN+rVV10": {"on_each_member's_sign": {"agree": 2, "disagree": 0}, "on_each_pair's_order": {"agree": 1, "disagree": 0}, "mean_difference": 0.005, "mean_absolute_difference_as_percent_of_the_mean_size": 1.0, "mean_absolute_difference_in_changes_between_members_as_percent_of_their_mean_size": 20.0}, "rev-vdW-DF2 against r²SCAN+rVV10": {"on_each_member's_sign": {"agree": 2, "disagree": 0}, "on_each_pair's_order": {"agree": 1, "disagree": 0}, "mean_difference": -0.005, "mean_absolute_difference_as_percent_of_the_mean_size": 1.0, "mean_absolute_difference_in_changes_between_members_as_percent_of_their_mean_size": 20.0}, "RPBE against r²SCAN+rVV10": {"on_each_member's_sign": {"agree": 2, "disagree": 0}, "on_each_pair's_order": {"agree": 1, "disagree": 0}, "mean_difference": 0.13, "mean_absolute_difference_as_percent_of_the_mean_size": 26.8, "mean_absolute_difference_in_changes_between_members_as_percent_of_their_mean_size": 40.0}}}, {"quantity": "the largest rise on the whole way from the reactants to the products, any desorption included, in eV", "methods_and_checks": [{"for": ["Mo", "W"], "about": "Plane-wave PAW DFT on slabs in the DFT code, with no zero-point terms. A learned potential proposed the structures, r²SCAN+rVV10 converged them, and any other method is a single point on those. This sort of step missed our check against measurements. Against 4 measured apparent activation energies, of silanes with silica's OH and of water with Al–CH₃, with zero-point terms added, r²SCAN+rVV10 was off by 0.27 eV on average (31% of their mean size), and too low in 2. On the same structures the error was 0.26 eV (30%) in HSE06-D3(BJ), 0.28 eV (33%) in rev-vdW-DF2, 0.48 eV (56%) in RPBE. Of 5 differences over 0.3 eV between those cases, r²SCAN+rVV10 had the right sign in 3, and was off by 0.45 eV (55%) on average. One reference was measured in supercritical CO₂, and one is our slope through two measured rates. No barrier of a metal precursor, or on a nitride, was checked. As a rough test of energies, one molecule's ligand exchanges in r²SCAN+rVV10 released this share of a whole cycle's measured heat, which includes the film's condensation: 72% for Al₂O₃. RPBE has no dispersion term, so can put a state that dispersion binds, as it does a large adsorbed molecule, far too high. The methods' agreement is therefore also counted without it. A value “on a cluster” is a hybrid's on the slab, corrected to the named method on a cluster that is cut from it, and so isn't independent of that hybrid's."}, {"for": ["Ta"], "about": "Plane-wave PAW DFT on slabs in the DFT code, with no zero-point terms. A learned potential proposed the structures, r²SCAN+rVV10 converged them, and any other method is a single point on those. This sort of step missed our check against measurements. Against 4 measured apparent activation energies, of silanes with silica's OH and of water with Al–CH₃, with zero-point terms added, r²SCAN+rVV10 was off by 0.27 eV on average (31% of their mean size), and too low in 2. On the same structures the error was 0.26 eV (30%) in HSE06-D3(BJ), 0.28 eV (33%) in rev-vdW-DF2, 0.48 eV (56%) in RPBE. Of 5 differences over 0.3 eV between those cases, r²SCAN+rVV10 had the right sign in 3, and was off by 0.45 eV (55%) on average. One reference was measured in supercritical CO₂, and one is our slope through two measured rates. No barrier of a metal precursor, or on a nitride, was checked. As a rough test of energies, one molecule's ligand exchanges in r²SCAN+rVV10 released this share of a whole cycle's measured heat, which includes the film's condensation: 72% for Al₂O₃. RPBE has no dispersion term, so can put a state that dispersion binds, as it does a large adsorbed molecule, far too high. The methods' agreement is therefore also counted without it."}], "members": [{"member": "Mo", "r²SCAN+rVV10": 0.52, "CCSD(T) on a cluster": 0.55, "HSE06-D3(BJ)": 0.52, "rev-vdW-DF2": 0.51, "RPBE": 1.03, "ωB97M-V on a cluster": 0.52}, {"member": "Ta", "r²SCAN+rVV10": 0.64, "HSE06-D3(BJ)": 0.56, "rev-vdW-DF2": 0.5, "RPBE": 0.77, "ωB97M-V": 0.57}, {"member": "W", "note": "No saddle was found. Its own record lists a doubt. Its path starts with one bond already parted, for which no saddle was located.", "r²SCAN+rVV10": 0.67, "HSE06-D3(BJ)": 0.58, "rev-vdW-DF2": 0.54, "RPBE": 0.2, "ωB97M-V on a cluster": 0.5}], "agreement": {"margin": 0.03, "all methods but CCSD(T) on a cluster and RPBE and ωB97M-V on a cluster": {"on_each_member's_sign": {"agree": 3, "disagree": 0}, "on_each_pair's_order": {"agree": 0, "disagree": 0, "too_close_to_tell": 3}}, "all methods": {"on_each_member's_sign": {"agree": 3, "disagree": 0}, "on_each_pair's_order": {"agree": 0, "disagree": 3}}, "HSE06-D3(BJ) against r²SCAN+rVV10": {"on_each_member's_sign": {"agree": 3, "disagree": 0}, "on_each_pair's_order": {"agree": 2, "disagree": 0, "too_close_to_tell": 1}, "mean_difference": -0.0567, "mean_absolute_difference_as_percent_of_the_mean_size": 9.3, "mean_absolute_difference_in_changes_between_members_as_percent_of_their_mean_size": 60.0}, "rev-vdW-DF2 against r²SCAN+rVV10": {"on_each_member's_sign": {"agree": 3, "disagree": 0}, "on_each_pair's_order": {"agree": 0, "disagree": 0, "too_close_to_tell": 3}, "mean_difference": -0.0933, "mean_absolute_difference_as_percent_of_the_mean_size": 15.3, "mean_absolute_difference_in_changes_between_members_as_percent_of_their_mean_size": 86.7}, "RPBE against r²SCAN+rVV10": {"on_each_member's_sign": {"agree": 3, "disagree": 0}, "on_each_pair's_order": {"agree": 0, "disagree": 2, "too_close_to_tell": 1}, "mean_difference": 0.0567, "mean_absolute_difference_as_percent_of_the_mean_size": 60.7, "mean_absolute_difference_in_changes_between_members_as_percent_of_their_mean_size": 653.3}, "ωB97M-V on a cluster against r²SCAN+rVV10": {"on_each_member's_sign": {"agree": 2, "disagree": 0}, "on_each_pair's_order": {"agree": 0, "disagree": 0, "too_close_to_tell": 1}, "mean_difference": -0.085, "mean_absolute_difference_as_percent_of_the_mean_size": 14.3, "mean_absolute_difference_in_changes_between_members_as_percent_of_their_mean_size": 113.3}}}, {"quantity": "the saddle's energy from the gas, in eV", "methods_and_checks": [{"for": ["Mo", "W"], "about": "Plane-wave PAW DFT on slabs in the DFT code, with no zero-point terms. A learned potential proposed the structures, r²SCAN+rVV10 converged them, and any other method is a single point on those. This sort of step missed our check against measurements. Against 4 measured apparent activation energies, of silanes with silica's OH and of water with Al–CH₃, with zero-point terms added, r²SCAN+rVV10 was off by 0.27 eV on average (31% of their mean size), and too low in 2. On the same structures the error was 0.26 eV (30%) in HSE06-D3(BJ), 0.28 eV (33%) in rev-vdW-DF2, 0.48 eV (56%) in RPBE. Of 5 differences over 0.3 eV between those cases, r²SCAN+rVV10 had the right sign in 3, and was off by 0.45 eV (55%) on average. One reference was measured in supercritical CO₂, and one is our slope through two measured rates. No barrier of a metal precursor, or on a nitride, was checked. As a rough test of energies, one molecule's ligand exchanges in r²SCAN+rVV10 released this share of a whole cycle's measured heat, which includes the film's condensation: 72% for Al₂O₃. RPBE has no dispersion term, so can put a state that dispersion binds, as it does a large adsorbed molecule, far too high. The methods' agreement is therefore also counted without it. A value “on a cluster” is a hybrid's on the slab, corrected to the named method on a cluster that is cut from it, and so isn't independent of that hybrid's."}, {"for": ["Ta"], "about": "Plane-wave PAW DFT on slabs in the DFT code, with no zero-point terms. A learned potential proposed the structures, r²SCAN+rVV10 converged them, and any other method is a single point on those. This sort of step missed our check against measurements. Against 4 measured apparent activation energies, of silanes with silica's OH and of water with Al–CH₃, with zero-point terms added, r²SCAN+rVV10 was off by 0.27 eV on average (31% of their mean size), and too low in 2. On the same structures the error was 0.26 eV (30%) in HSE06-D3(BJ), 0.28 eV (33%) in rev-vdW-DF2, 0.48 eV (56%) in RPBE. Of 5 differences over 0.3 eV between those cases, r²SCAN+rVV10 had the right sign in 3, and was off by 0.45 eV (55%) on average. One reference was measured in supercritical CO₂, and one is our slope through two measured rates. No barrier of a metal precursor, or on a nitride, was checked. As a rough test of energies, one molecule's ligand exchanges in r²SCAN+rVV10 released this share of a whole cycle's measured heat, which includes the film's condensation: 72% for Al₂O₃. RPBE has no dispersion term, so can put a state that dispersion binds, as it does a large adsorbed molecule, far too high. The methods' agreement is therefore also counted without it."}], "members": [{"member": "Mo", "r²SCAN+rVV10": -0.44, "CCSD(T) on a cluster": -0.5, "HSE06-D3(BJ)": -0.49, "rev-vdW-DF2": -0.26, "RPBE": 1.03, "ωB97M-V on a cluster": -0.54}, {"member": "Ta", "r²SCAN+rVV10": -0.69, "HSE06-D3(BJ)": -0.75, "rev-vdW-DF2": -0.48, "RPBE": 0.77, "ωB97M-V": -0.74}, {"member": "W", "note": "The path rises with no saddle."}], "agreement": {"margin": 0.03, "all methods but CCSD(T) on a cluster and RPBE and ωB97M-V on a cluster": {"on_each_member's_sign": {"agree": 2, "disagree": 0}, "on_each_pair's_order": {"agree": 1, "disagree": 0}}, "all methods": {"on_each_member's_sign": {"agree": 0, "disagree": 2}, "on_each_pair's_order": {"agree": 1, "disagree": 0}}, "HSE06-D3(BJ) against r²SCAN+rVV10": {"on_each_member's_sign": {"agree": 2, "disagree": 0}, "on_each_pair's_order": {"agree": 1, "disagree": 0}, "mean_difference": -0.055, "mean_absolute_difference_as_percent_of_the_mean_size": 9.7, "mean_absolute_difference_in_changes_between_members_as_percent_of_their_mean_size": 4.0}, "rev-vdW-DF2 against r²SCAN+rVV10": {"on_each_member's_sign": {"agree": 2, "disagree": 0}, "on_each_pair's_order": {"agree": 1, "disagree": 0}, "mean_difference": 0.195, "mean_absolute_difference_as_percent_of_the_mean_size": 34.5, "mean_absolute_difference_in_changes_between_members_as_percent_of_their_mean_size": 12.0}, "RPBE against r²SCAN+rVV10": {"on_each_member's_sign": {"agree": 0, "disagree": 2}, "on_each_pair's_order": {"agree": 1, "disagree": 0}, "mean_difference": 1.46, "mean_absolute_difference_as_percent_of_the_mean_size": 259.3, "mean_absolute_difference_in_changes_between_members_as_percent_of_their_mean_size": 4.0}}}, {"quantity": "the adsorption energy, in eV", "methods_and_checks": [{"for": ["Mo"], "about": "Plane-wave PAW DFT on slabs in the DFT code, with no zero-point terms. A learned potential proposed the structures, r²SCAN+rVV10 converged them, and any other method is a single point on those. This sort of step missed our check against measurements. Against 4 measured apparent activation energies, of silanes with silica's OH and of water with Al–CH₃, with zero-point terms added, r²SCAN+rVV10 was off by 0.27 eV on average (31% of their mean size), and too low in 2. On the same structures the error was 0.26 eV (30%) in HSE06-D3(BJ), 0.28 eV (33%) in rev-vdW-DF2, 0.48 eV (56%) in RPBE. Of 5 differences over 0.3 eV between those cases, r²SCAN+rVV10 had the right sign in 3, and was off by 0.45 eV (55%) on average. One reference was measured in supercritical CO₂, and one is our slope through two measured rates. No barrier of a metal precursor, or on a nitride, was checked. As a rough test of energies, one molecule's ligand exchanges in r²SCAN+rVV10 released this share of a whole cycle's measured heat, which includes the film's condensation: 72% for Al₂O₃. RPBE has no dispersion term, so can put a state that dispersion binds, as it does a large adsorbed molecule, far too high. The methods' agreement is therefore also counted without it. A value “on a cluster” is a hybrid's on the slab, corrected to the named method on a cluster that is cut from it, and so isn't independent of that hybrid's."}, {"for": ["Ta"], "about": "Plane-wave PAW DFT on slabs in the DFT code, with no zero-point terms. A learned potential proposed the structures, r²SCAN+rVV10 converged them, and any other method is a single point on those. This sort of step missed our check against measurements. Against 4 measured apparent activation energies, of silanes with silica's OH and of water with Al–CH₃, with zero-point terms added, r²SCAN+rVV10 was off by 0.27 eV on average (31% of their mean size), and too low in 2. On the same structures the error was 0.26 eV (30%) in HSE06-D3(BJ), 0.28 eV (33%) in rev-vdW-DF2, 0.48 eV (56%) in RPBE. Of 5 differences over 0.3 eV between those cases, r²SCAN+rVV10 had the right sign in 3, and was off by 0.45 eV (55%) on average. One reference was measured in supercritical CO₂, and one is our slope through two measured rates. No barrier of a metal precursor, or on a nitride, was checked. As a rough test of energies, one molecule's ligand exchanges in r²SCAN+rVV10 released this share of a whole cycle's measured heat, which includes the film's condensation: 72% for Al₂O₃. RPBE has no dispersion term, so can put a state that dispersion binds, as it does a large adsorbed molecule, far too high. The methods' agreement is therefore also counted without it."}], "members": [{"member": "Mo", "r²SCAN+rVV10": -0.96, "CCSD(T) on a cluster": -1.05, "HSE06-D3(BJ)": -1.01, "rev-vdW-DF2": -0.77, "RPBE": 0.38, "ωB97M-V on a cluster": -1.06}, {"member": "Ta", "r²SCAN+rVV10": -1.15, "HSE06-D3(BJ)": -1.22, "rev-vdW-DF2": -0.94, "RPBE": 0.19, "ωB97M-V": -1.2}], "agreement": {"margin": 0.03, "all methods but CCSD(T) on a cluster and RPBE and ωB97M-V on a cluster": {"on_each_member's_sign": {"agree": 2, "disagree": 0}, "on_each_pair's_order": {"agree": 1, "disagree": 0}}, "all methods": {"on_each_member's_sign": {"agree": 0, "disagree": 2}, "on_each_pair's_order": {"agree": 1, "disagree": 0}}, "HSE06-D3(BJ) against r²SCAN+rVV10": {"on_each_member's_sign": {"agree": 2, "disagree": 0}, "on_each_pair's_order": {"agree": 1, "disagree": 0}, "mean_difference": -0.06, "mean_absolute_difference_as_percent_of_the_mean_size": 5.7, "mean_absolute_difference_in_changes_between_members_as_percent_of_their_mean_size": 10.5}, "rev-vdW-DF2 against r²SCAN+rVV10": {"on_each_member's_sign": {"agree": 2, "disagree": 0}, "on_each_pair's_order": {"agree": 1, "disagree": 0}, "mean_difference": 0.2, "mean_absolute_difference_as_percent_of_the_mean_size": 19.0, "mean_absolute_difference_in_changes_between_members_as_percent_of_their_mean_size": 10.5}, "RPBE against r²SCAN+rVV10": {"on_each_member's_sign": {"agree": 0, "disagree": 2}, "on_each_pair's_order": {"agree": 1, "disagree": 0}, "mean_difference": 1.34, "mean_absolute_difference_as_percent_of_the_mean_size": 127.0, "mean_absolute_difference_in_changes_between_members_as_percent_of_their_mean_size": 0.0}}}, {"quantity": "the reaction energy, in eV", "methods_and_checks": [{"for": ["Mo", "W"], "about": "Plane-wave PAW DFT on slabs in the DFT code, with no zero-point terms. A learned potential proposed the structures, r²SCAN+rVV10 converged them, and any other method is a single point on those. This sort of step missed our check against measurements. Against 4 measured apparent activation energies, of silanes with silica's OH and of water with Al–CH₃, with zero-point terms added, r²SCAN+rVV10 was off by 0.27 eV on average (31% of their mean size), and too low in 2. On the same structures the error was 0.26 eV (30%) in HSE06-D3(BJ), 0.28 eV (33%) in rev-vdW-DF2, 0.48 eV (56%) in RPBE. Of 5 differences over 0.3 eV between those cases, r²SCAN+rVV10 had the right sign in 3, and was off by 0.45 eV (55%) on average. One reference was measured in supercritical CO₂, and one is our slope through two measured rates. No barrier of a metal precursor, or on a nitride, was checked. As a rough test of energies, one molecule's ligand exchanges in r²SCAN+rVV10 released this share of a whole cycle's measured heat, which includes the film's condensation: 72% for Al₂O₃. RPBE has no dispersion term, so can put a state that dispersion binds, as it does a large adsorbed molecule, far too high. The methods' agreement is therefore also counted without it. A value “on a cluster” is a hybrid's on the slab, corrected to the named method on a cluster that is cut from it, and so isn't independent of that hybrid's."}, {"for": ["Ta"], "about": "Plane-wave PAW DFT on slabs in the DFT code, with no zero-point terms. A learned potential proposed the structures, r²SCAN+rVV10 converged them, and any other method is a single point on those. This sort of step missed our check against measurements. Against 4 measured apparent activation energies, of silanes with silica's OH and of water with Al–CH₃, with zero-point terms added, r²SCAN+rVV10 was off by 0.27 eV on average (31% of their mean size), and too low in 2. On the same structures the error was 0.26 eV (30%) in HSE06-D3(BJ), 0.28 eV (33%) in rev-vdW-DF2, 0.48 eV (56%) in RPBE. Of 5 differences over 0.3 eV between those cases, r²SCAN+rVV10 had the right sign in 3, and was off by 0.45 eV (55%) on average. One reference was measured in supercritical CO₂, and one is our slope through two measured rates. No barrier of a metal precursor, or on a nitride, was checked. As a rough test of energies, one molecule's ligand exchanges in r²SCAN+rVV10 released this share of a whole cycle's measured heat, which includes the film's condensation: 72% for Al₂O₃. RPBE has no dispersion term, so can put a state that dispersion binds, as it does a large adsorbed molecule, far too high. The methods' agreement is therefore also counted without it."}], "members": [{"member": "Mo", "r²SCAN+rVV10": -0.53, "CCSD(T) on a cluster": -0.83, "HSE06-D3(BJ)": -0.75, "rev-vdW-DF2": -0.44, "RPBE": 0.04, "ωB97M-V on a cluster": -0.84}, {"member": "Ta", "note": "In RPBE another of its products lies lower.", "r²SCAN+rVV10": -0.64, "HSE06-D3(BJ)": -0.71, "rev-vdW-DF2": -0.49, "RPBE": 0.38, "ωB97M-V": -0.75}, {"member": "W", "note": "Its own record lists a doubt. In RPBE another of its products lies lower.", "r²SCAN+rVV10": -0.74, "HSE06-D3(BJ)": -0.83, "rev-vdW-DF2": -0.59, "RPBE": 0.29}], "agreement": {"margin": 0.03, "all methods but CCSD(T) on a cluster and RPBE and ωB97M-V on a cluster": {"on_each_member's_sign": {"agree": 3, "disagree": 0}, "on_each_pair's_order": {"agree": 2, "disagree": 1}}, "all methods": {"on_each_member's_sign": {"agree": 0, "disagree": 3}, "on_each_pair's_order": {"agree": 1, "disagree": 2}}, "HSE06-D3(BJ) against r²SCAN+rVV10": {"on_each_member's_sign": {"agree": 3, "disagree": 0}, "on_each_pair's_order": {"agree": 2, "disagree": 1}, "mean_difference": -0.127, "mean_absolute_difference_as_percent_of_the_mean_size": 19.9, "mean_absolute_difference_in_changes_between_members_as_percent_of_their_mean_size": 71.4}, "rev-vdW-DF2 against r²SCAN+rVV10": {"on_each_member's_sign": {"agree": 3, "disagree": 0}, "on_each_pair's_order": {"agree": 3, "disagree": 0}, "mean_difference": 0.13, "mean_absolute_difference_as_percent_of_the_mean_size": 20.4, "mean_absolute_difference_in_changes_between_members_as_percent_of_their_mean_size": 28.6}, "RPBE against r²SCAN+rVV10": {"on_each_member's_sign": {"agree": 0, "disagree": 3}, "on_each_pair's_order": {"agree": 1, "disagree": 2}, "mean_difference": 0.873, "mean_absolute_difference_as_percent_of_the_mean_size": 137.2, "mean_absolute_difference_in_changes_between_members_as_percent_of_their_mean_size": 219.0}}}]}